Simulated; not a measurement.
{"formula": "RbMgUBr6", "space_group": "P-31c", "property": "magnetic ordering temperature, exchange couplings and magnons", "method": {"name": "r²SCAN+U (U = 1 eV on uranium) fit to collinear orders' energies, with a classical Monte Carlo", "program": "The DFT code and UppASD 6.0.2", "known_error": "Our tests had too few crystals with such spins to give its error."}, "notes": ["These values belong to the calculated collinear order, which may well not be the real one, and another order would have others.", "The couplings are from the energies of collinear orders, with the relaxed crystal held. 9 runs were made, in cells of up to 36 atoms. The k-meshes have 8 to 32 points.", "The Curie–Weiss temperature is much rougher than an ordering temperature, and can have the wrong sign where couplings compete.", "With the same couplings, quantum spins S would have mean-field and Curie–Weiss temperatures (S + 1)/S times as large as these classical ones.", "With a U the couplings and magnons may still be too strong. Classical spins order too low, which can hide that in the temperature.", "The remaining notes are on the crystal's structure and ground state.", "The ground state's moments on uranium are the spins alone, without the orbital moments that spin–orbit coupling brings. The real moments on uranium, and their order, may be quite different, or they may vanish.", "In our tests on UO₂, CeO₂ and CeF₃, the gap in r²SCAN+U was about 1 to 3 eV too narrow (against the measured gaps in Chen and Kaltsoyannis, J. Phys. Chem. C 126, 11426, 2022; Lukens et al., Chemical Science, 2023; and Itoh et al., Journal of Luminescence, 2009).", "With spin–orbit coupling a gap in r²SCAN+U is usually too narrow, so it needn't be nearer the real one than the gap without.", "r²SCAN+U can choose the wrong magnetic order, or give one to a crystal that really has none."], "caution": "Some of these results are doubtful; see the notes after them.", "structure": {"cell": {"a": 7.306, "c": 14.964}, "sites": [["Rb", "2b", 0, 0, 0], ["Mg", "2c", "1/3", "2/3", 0.25], ["U", "2d", "2/3", "1/3", 0.25], ["Br", "12i", 0.024, 0.3812, 0.1434]], "relaxed_in": "r²SCAN+U (U = 1 eV on uranium)", "starting_structure": "a calculated one from the Alexandria database"}, "values": {"curie_temperature_K": null}, "ground_state": {"method": "r²SCAN+U", "program": "dft", "energy_above_hull_meV_per_atom": 33, "magnetic_order": "ferromagnetic", "kind_of_order_is_decided_in_this_method": false}, "notes_on_the_results": {"notes": ["Because of the f moments of U, none of the figures below is given as a value.", "They are fitted to E = −Σ J e·e over pairs of unit vectors, so a positive J favours parallel spins. There are 2 couplings, out to 8.6 Å, which take in those of longer bonds. The fit misses the energies by 0.00 meV per spin, where those energies span 0.15 meV per spin. The spins are U 3.0 μB, by the orders' net moments. Spin–orbit coupling is left out, and the functional describes the f moments of U badly, so what follows may be far from the truth.", "The chief couplings in meV, each with the first atom's number of such neighbours: U–U +0.04 (6 at 7.31 Å), 0.00 (6 at 8.59 Å).", "All of one atom's couplings add up to: U +0.22 meV.", "In the model this order is stable against every small turn, so no spiral, canting or other order lies lower.", "In a classical Monte Carlo (UppASD) it orders at 0.48 K, against 0.85 K in mean field. In one direction its order has next to no stiffness, since its layers or chains are hardly coupled or since couplings cancel, and a lone layer or chain of such spins never quite orders. So the Monte Carlo's figure is only an estimate: the temperature at which the order spreads across the finite sample that was simulated, or across one of its layers. Whether and where the real crystal orders would depend on its anisotropy and on quantum fluctuations, which are left out. The Curie–Weiss temperature is +0.85 K for these classical spins.", "Magnons, by UppASD's linear spin-wave theory without anisotropy: their band is 0.22 meV wide, and the stiffness D of ħω = Dq² is 0.60 meV Å², the geometric mean of three principal values that run from 0.06 to 1.9. That is an exchange stiffness A of 0.00 pJ/m.", "The remaining notes are on the crystal's structure and ground state.", "The magnetic order is undecided, since the lowest states are too close to rank with confidence. The spins lie 7.3 Å or more apart and hardly couple, so they would be paramagnetic at all but the lowest temperatures."]}, "run_times": {"this_property": ["r²SCAN+U single point, 2 runs (18 atoms, 32 k-points, spin-polarised): 2.1 to 2.4 min each on 4 vCPUs (Intel Xeon).", "r²SCAN+U single point, 7 runs (36 atoms, spin-polarised): from 51 s (8 k-points) to 83 s (12 k-points) on 16 vCPUs (Intel Xeon), summing to 7.7 min.", "UppASD, classical Heisenberg Monte Carlo temperature scan with the model's ground state and spin waves (2 spins and 12 couplings per cell, supercells of some thousands of spins): 23 s on 16 vCPUs (Intel Xeon).", "Together these used 2.5 vCPU-hours."]}}